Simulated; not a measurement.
{"formula": "BaTeF6", "space_group": "Fdd2", "property": "Seebeck coefficient against doping and temperature", "of": {"carriers": "electrons"}, "method": {"name": "Boltzmann equation at a constant relaxation time, on r²SCAN's bands with spin–orbit coupling", "program": "The DFT code and BoltzTraP2 26.3.1", "known_error": "In our only tests with gaps over 1 eV in r²SCAN, on three oxides and TiCoSb, whose gaps reach 2.2 eV, it fell short of all 14 measured coefficients, typically by a third."}, "notes": ["BoltzTraP2 interpolated the bands from 33 k-points that symmetry leaves distinct, and misses further points near the edges by about 3 meV.", "Each mass is that of one parabolic band with as many electrons and the same conductivity or Seebeck coefficient.", "The values without an axis are for grains of all orientations side by side.", "While one sign of carrier conducts, the coefficient depends on how the relaxation time changes with energy, and not on its length. The second set of values has scattering in proportion to the density of states, which in doped crystals missed measurements by more, nearly always falling short, and sometimes had the wrong sign.", "The highest power factor is sought among the dopings of 10¹⁷ to 10²¹ per cm³ that give the coefficient the carriers' own sign, and leave the Fermi level within 0.5 eV of the gap.", "Doping only moves the Fermi level in the static crystal's bands, which is crude at 10²¹ per cm³. Phonon drag and polarons are left out, and whether the crystal can be so doped or so heated isn't calculated.", "The remaining notes are on the crystal's structure and ground state.", "The gap of a halide in r²SCAN is typically 25 to 35% too narrow, by our tests.", "With spin–orbit coupling a gap in r²SCAN is usually too narrow, so it needn't be nearer the real one than the gap without."], "caution": "Some of these results are doubtful; see the notes after them.", "values": {"net_doping_per_cm3": [1e+18, 1e+19, 1e+20, 1e+21], "seebeck_coefficient_microvolt_per_K": {"300 K": [-658, -459, -264, -86], "600 K": [-720, -522, -324, -126], "900 K": [-751, -553, -354, -154]}, "seebeck_coefficient_with_scattering_by_density_of_states_microvolt_per_K": {"300 K": [-604, -407, -214, -53], "600 K": [-686, -487, -290, -100], "900 K": [-725, -527, -328, -132]}, "seebeck_coefficient_by_axis_microvolt_per_K": {"a": {"300 K": [-674, -476, -279, -89], "600 K": [-720, -521, -322, -117], "900 K": [-741, -542, -344, -138]}, "b": {"300 K": [-630, -432, -238, -80], "600 K": [-708, -510, -312, -121], "900 K": [-747, -549, -351, -155]}, "c": {"300 K": [-665, -467, -270, -86], "600 K": [-738, -539, -342, -152], "900 K": [-774, -575, -377, -181]}}, "conductivity_over_relaxation_time_1e18_per_ohm_m_s": {"300 K": [0.0054, 0.053, 0.51, 3.9], "600 K": [0.0035, 0.035, 0.34, 2.7], "900 K": [0.0024, 0.024, 0.24, 2.0]}, "conductivity_over_relaxation_time_by_axis_1e18_per_ohm_m_s": {"a": {"300 K": [0.0074, 0.073, 0.72, 6.1], "600 K": [0.0051, 0.051, 0.5, 4.1], "900 K": [0.0035, 0.035, 0.34, 2.8]}, "b": {"300 K": [0.0053, 0.053, 0.49, 3.0], "600 K": [0.0029, 0.029, 0.28, 2.1], "900 K": [0.002, 0.02, 0.19, 1.6]}, "c": {"300 K": [0.0034, 0.034, 0.33, 2.5], "600 K": [0.0024, 0.024, 0.23, 2.0], "900 K": [0.0018, 0.018, 0.18, 1.6]}}, "fermi_level_above_the_conduction_band_bottom_eV": {"300 K": [-0.14, -0.08, -0.02, 0.07], "600 K": [-0.34, -0.22, -0.1, 0.04], "900 K": [-0.56, -0.38, -0.2, 0.0]}, "conductivity_mass_in_electron_masses": {"300 K": [5.3, 5.3, 5.5, 7.3], "600 K": [8.1, 8.2, 8.3, 10], "900 K": [12, 12, 12, 14]}, "seebeck_mass_in_electron_masses": {"300 K": [3.6, 3.6, 3.5, 3.0], "600 K": [2.9, 2.9, 2.9, 2.4], "900 K": [2.5, 2.4, 2.4, 2.1]}, "highest_power_factor_over_relaxation_time_1e10_W_per_m_K2_s": {"300 K": 4.4, "600 K": 5.3, "900 K": 5.1}, "doping_at_that_power_factor_per_cm3": {"300 K": 3e+20, "600 K": 5e+20, "900 K": 6e+20}, "seebeck_coefficient_at_that_power_factor_microvolt_per_K": {"300 K": -174, "600 K": -192, "900 K": -198}, "gap_of_these_bands_eV": 5.83}, "structure": {"cell": {"a": 15.105, "b": 15.254, "c": 8.956}, "sites": [["Ba", "16b", 0.0766, 0.116, 0], ["Te", "16b", 0.1061, 0.1433, 0.5613], ["F", "16b", 0.0053, 0.1584, 0.7067], ["F", "16b", 0.0186, 0.3932, 0.7512], ["F", "16b", 0.0848, 0.2657, 0.4949], ["F", "16b", 0.0831, 0.4482, 0.4594], ["F", "16b", 0.0901, 0.4572, 0.9697], ["F", "16b", 0.1096, 0.2992, 0.9553]], "relaxed_in": "r²SCAN", "starting_structure": "a measured one from the Crystallography Open Database"}, "ground_state": {"method": "r²SCAN", "program": "dft", "energy_above_hull_meV_per_atom": 0, "magnetic_order": "none"}, "notes_on_the_results": {"notes": ["The electrons are so heavy that they may hop rather than move in bands, which the calculation assumes.", "The bands have a gap of 5.83 eV, against a gap of 6.03 eV without spin–orbit coupling.", "Within 0.3 eV of their bottom, the conduction bands have minima at a point near k = (0, 0.37, 0) (2 valleys, in one spin–orbit branch), at the zone-boundary point k = (0, 1, 0) (one valley, in one spin–orbit branch, 0.07 eV higher), at a point near k = (0, 0.43, 0.37) (4 valleys, in one spin–orbit branch, 0.17 eV higher), at the zone-boundary point k = (0.5, 0.5, 0.5) (one valley, in one spin–orbit branch, 0.21 eV higher) and further off at other points. Here k is in the reciprocal axes of the conventional cell. Valleys with a barrier of under 15 meV between them count as one. Where the coupling parts the spins, a valley that is named for a point may lie beside it.", "The remaining notes are on the crystal's structure and ground state.", "The ground state's band edges weren't searched for again with spin–orbit coupling, so its gap with that may be too wide."]}, "run_times": {"this_property": ["r²SCAN+SOC single point with band energies, 2 runs (32 atoms, 3×3×3 k-mesh): 58 s (bands at 24 k-points) and 95 s (bands at 41 k-points) on 16 vCPUs (AMD EPYC).", "BoltzTraP2, band interpolation and Boltzmann transport (32 atoms, 50 bands, 33 irreducible k-points): 6 s on 4 vCPUs (Intel Xeon).", "BoltzTraP2, band interpolation and search for valleys (32 atoms, 50 bands, 33 irreducible k-points): 3 s on 4 vCPUs (Intel Xeon).", "Together these used 41 vCPU-minutes."]}}